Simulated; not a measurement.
{"property": "capture of carriers at a defect's level", "host": "β-Ga₂O₃", "formula": "Ga2O3", "space_group": "C2/m", "defect": "Hf on a site of Ga next to Mg on a site of Ga", "symbol": "Hf_Ga–Mg_Ga", "level": "(+1/0)", "lies_on": "site 2 of Ga's 2 kinds (6 O at a mean 2.00 Å in the crystal) and site 2 of Ga's 2 kinds (6 O at a mean 2.00 Å in the crystal)", "series": ["Capture at the levels of Hf_Ga–Mg_Ga in β-Ga₂O₃", "Capture at the (+1/0) level of Hf_Ga in β-Ga₂O₃, alone and with a neighbouring defect", "Capture at the (+1/0) level of Mg_Ga in β-Ga₂O₃, alone and with a neighbouring defect"], "method": "Every value is calculated by DFT, and not measured, in our plane-wave PAW DFT code. Each is under its method's name: the screened hybrid HSE06; DD-r²SCAN, which is r²SCAN with a share of 1/ε∞ = 0.265 of unscreened exact exchange; the middle-range hybrid HISS; or plain r²SCAN, whose gap is too narrow. The cell has 170 sites, on r²SCAN's lattice, with one mean-value k-point and smooth cutoffs centred on 510 eV (HSE06 and HISS) and 540 eV (DD-r²SCAN and r²SCAN). Each charge's start came from a search of many sites, shapes and spins in r²SCAN and HSE06, on an earlier build. HSE06 relaxed those starts. To find two states that a downhill path joins, one charge's structure is then given the other charge and relaxed. Each method relaxed both states at those spins, and followed each along the line through the minima, with closed shells kept unpolarised. Lower electronic states were searched for at both minima's structures, and not at the other points. The points take a looser SCF tolerance than the default, which moved a test's energy by under 0.2 meV. Where the carrier leaves its orbital on the defect, the difference of the two curves is extended as a straight line. Levels have Kumagai and Oba's correction (Phys. Rev. B 89, 195205), and count from that method's own band edges. The ions beyond the cell are added, as a second vibration that a point charge displaces, to the relaxation energies, Huang–Rhys factors, light, barriers and cross-sections. Cross-sections follow Alkauskas, Yan and Van de Walle (Phys. Rev. B 90, 075202), on each method's anharmonic curves. All take HSE06's electron–phonon coupling with the bands within 26 meV of the edge, uncorrected for the cell's charge, and a point charge's Sommerfeld factor at HSE06's harmonic mean mass. That analysis is by our own code. There is no spin–orbit coupling, dispersion term, vibrational entropy or narrowing of the gap by vibrations.", "lab_check": {"result": "This kind missed most of the marks that were set before it was compared with measurements. Only its levels passed. The figures are HSE06's, mostly for Si, Ge and GaN, and no gate oxide or silicon nitride was checked.", "levels": "Passed in HSE06 and DD-r²SCAN, and missed in the other two. 55 of 57 were found, and missed by 0.13 eV on average (10% of the gap), and by up to 0.67. DD-r²SCAN's missed by 0.13, HISS's by 0.18 and r²SCAN's by 0.28. Differences within a host missed by 0.14 eV, which is 90% of their mean size, though those over 0.2 eV had the right sign in 93% of pairs. The only three in oxides (Ga₂O₃ and ZnO) were all about 0.4 eV too shallow (34 to 71% of their depth). HSE06's gaps of GaN and AlN are 8% too narrow, and the other hybrids' 5 to 16% too wide. Oxides' gaps may be further off.", "relaxation_energies": "Missed. 20 were too large by 0.17 eV on average (53% of the measured mean), as an offset and not a factor, and the other hybrids' were larger still. In GaN about 0.07 eV of that comes from how the measured ones are defined. Changes within a host were good to 28%, and those over 0.1 eV had the right sign in 96% of pairs. Ten phonon energies were 37% too low, largely as they leave out the ions beyond the cell.", "light": "Missed. All 16 energies were too low, by 0.45 eV on average (17%; DD-r²SCAN's missed by 12% and HISS's by 11%) and by up to 1.3 in ZnO, though changes over 0.2 eV within a host all had the right sign. Ten widths in GaN were within 11% on average, but their order was unreliable.", "cross_sections": "Missed badly. 30 of 44 got a value. The 16 that release under three times their relaxation energy were off by a median factor of 10, and by up to 10⁵. The other 14 were off by a median factor of about 6,000, and by up to 10¹⁰ or more, nearly all too low, as were all 7 at attractive centres.", "barriers": "Missed. The cross-sections' own had a value for only 11, which missed by 0.02 eV on average, or as much as their size. Of the 16 classical barriers on the curves, 8 were under 0.1 eV, and the rest were 0.12 to 2.3 eV. So a high barrier or a small cross-section here doesn't show that the real capture is slow."}, "known_error": "A random sample, of 69 levels of 25 defects, was repeated in HSE06 in a cell about twice as large, at one k-point. In gaps over 2 eV the levels moved by 0.3% of the gap on average, the relaxation energies by 1.5% of their mean and the barriers by 5% of theirs. In narrower gaps those were 1.3%, 7% and 27%, the last mostly in a few cases. Cross-sections typically moved under twofold, but at worst by over 10⁵ (in Ge). By the later, fuller set of those repeats, about one in nine distances between the minima, and one in seven Huang–Rhys factors, moved by 10% or more. Searching 26 crossings in all coordinates changed their barriers by about 20% of their mean, and lowered 5 by over 0.1 eV. In a small cell, VASP's HSE06 repeated 172 sums of the two relaxation energies to 0.3% of their mean in the wider gaps, and to 0.5% in the narrower. In one more it ended in another electronic state, and was 55% higher. A barrier that rests on an extended curve is rough. Searching 61 defects again, with three times the random moves, found a lower state at 7 of their 183 stable charges (4%).", "definitions": "Q is the mass-weighted distance along the straight line from the higher charge's minimum (x = 0) to the lower's (x = 1). A charge's relaxation energy is its energy at the other's structure above its own minimum. Its phonon energy is from the cell's curvature along Q about that minimum, and its Huang–Rhys factor counts the phonons in its relaxation. A barrier on the curves is the least classical energy at which the two states meet, with the carrier at its band's edge. Tunnelling or a crossing off the line can make a real activation energy far lower, and a repulsive centre's field adds to it. Marcus's is (released − λ)²/4λ, for the mean relaxation energy λ, where the two are within twofold. A capture is inverted if it releases more than the final charge's relaxation energy. Light's energies are vertical ones, between the level and that band's edge. They're given where they lie in the gap and both charges keep the carrier on the defect, and don't show that it glows. A width is at half height, for a Gaussian. It takes one vibration along the line for all those in the cell, and so is narrower than they would give wherever soft and stiff ones both take part. A cross-section is for direct capture by many phonons alone, into one final structure, and is the coefficient over √(3kT/m), with the density-of-states mass. It leaves out capture through excited or hydrogen-like states, other vibrations, Auger capture and light, so a real one can be far larger. The carrier is taken to be in its band, though many oxides trap holes by themselves. A host's atom between the sites, with an empty site beside it, has sometimes just swung aside by about 1 Å, with its bonds whole. A small v is a vacancy.", "notes_with_values_in_HSE06_unless_they_name_another_method": ["In this host HSE06 traps a hole with no defect, about 0.24 eV from its band's edge. So a defect binds one only by as much as its level is deeper than that.", "Some of these results are doubtful; see the notes after them."], "band_gap_eV": {"HSE06": 4.21, "DD-r²SCAN": 5.54, "HISS": 5.39, "r²SCAN": 3.02}, "level_above_valence_band_eV": {"HSE06": 0.49, "DD-r²SCAN": 1.28, "HISS": 1.11, "r²SCAN": -0.08}, "distance_between_the_minima_u½Å": {"HSE06": 2.69, "DD-r²SCAN": 2.82, "HISS": 2.89, "r²SCAN": 0.83}, "longest_move_of_an_atom_Å": {"HSE06": 0.21, "DD-r²SCAN": 0.22, "HISS": 0.22, "r²SCAN": 0.04}, "part_of_each_relaxation_energy_from_ions_beyond_the_cell_eV": 0.3, "states": [{"charge": 1, "net_spin_μB": 1, "structure_in_HSE06": "One Hf lies on a 6-fold site of Ga, with 6 O at 1.97 to 2.18 Å. One Mg lies on a 6-fold site of Ga, with 6 O at 1.98 to 2.11 Å. Those two atoms are 3.04 Å apart.", "relaxation_is_a_rough_one_from_an_extended_curve_in": "HSE06 and r²SCAN", "relaxation_energy_eV": {"HSE06": 0.92, "DD-r²SCAN": 1.23, "HISS": 1.36, "r²SCAN": 0.37}, "phonon_energy_meV": {"HSE06": 30, "DD-r²SCAN": 32, "HISS": 32, "r²SCAN": 26}, "Huang_Rhys_factor": {"HSE06": 24.0, "DD-r²SCAN": 33.0, "HISS": 37.0, "r²SCAN": 6.4}}, {"charge": 0, "net_spin_μB": 0, "structure_in_HSE06": "One Hf lies on a 6-fold site of Ga, with 6 O at 1.97 to 2.19 Å. One Mg lies on a 6-fold site of Ga, with 6 O at 1.99 to 2.20 Å. Those two atoms are 3.09 Å apart.", "relaxation_energy_eV": {"HSE06": 1.34, "DD-r²SCAN": 1.48, "HISS": 1.55, "r²SCAN": 0.42}, "phonon_energy_meV": {"HSE06": 37, "DD-r²SCAN": 38, "HISS": 38, "r²SCAN": 39}, "Huang_Rhys_factor": {"HSE06": 32.0, "DD-r²SCAN": 35.0, "HISS": 37.0, "r²SCAN": 6.9}}], "electron_capture": {"reaction": "Hf_Ga–Mg_Ga(+1) + e⁻ → Hf_Ga–Mg_Ga(0)", "centre": "attractive", "energy_released_eV": {"HSE06": 3.72, "DD-r²SCAN": 4.26, "HISS": 4.28, "r²SCAN": 3.1}, "barrier_rests_on_an_extended_curve_in": "r²SCAN", "barrier_on_the_curves_eV": {"r²SCAN": "2.4 to over 2.5, by where the extension begins"}, "Marcus's_barrier_eV": {"HSE06": 1.48, "DD-r²SCAN": 1.56, "HISS": 1.37, "r²SCAN": "over 2.5"}, "emitted_light_eV": {"HSE06": 2.38, "DD-r²SCAN": 2.78, "HISS": 2.73, "r²SCAN": 2.68}, "its_width_at_0_K_eV": {"HSE06": 0.58, "DD-r²SCAN": 0.6, "HISS": 0.61, "r²SCAN": 0.41}, "absorbed_light_that_frees_the_carrier_eV": {"DD-r²SCAN": 5.49}, "doubts_on_the_cross_section": "The coupling along the line is very weak, as it is where symmetry forbids it, so other vibrations, or a band just past the edge, may carry the capture. An attractive centre often captures much faster through its hydrogen-like states.", "direct_multiphonon_cross_section_at_300_K_cm²": {"HSE06": "under 1e-24", "DD-r²SCAN": "under 1e-24", "HISS": "under 1e-24"}, "in_HSE06": {"coupling_eV_per_u½Å": 0.0009, "coupling_taken_at": "Hf_Ga–Mg_Ga(+1)", "Sommerfeld_factor_at_300_K": 7.7}}, "hole_capture": {"reaction": "Hf_Ga–Mg_Ga(0) + h⁺ → Hf_Ga–Mg_Ga(+1)", "centre": "neutral", "energy_released_eV": {"HSE06": 0.49, "DD-r²SCAN": 1.28, "HISS": 1.11, "r²SCAN": -0.08}, "barrier_rests_on_an_extended_curve_in": "HSE06, DD-r²SCAN and r²SCAN", "barrier_on_the_curves_eV": {"HSE06": 0.07, "DD-r²SCAN": 0.0, "HISS": 0.02}, "Marcus's_barrier_eV": {"HSE06": 0.09, "DD-r²SCAN": 0.0, "HISS": 0.02, "r²SCAN": 0.14}, "absorbed_light_that_frees_the_carrier_eV": {"HSE06": 1.83, "DD-r²SCAN": 2.76, "HISS": 2.66, "r²SCAN": 0.34}, "doubts_on_the_cross_section": "A value over 1.1e-14 cm² passes what s-wave scattering allows at 300 K, so it only shows that the capture is very fast.", "direct_multiphonon_cross_section_at_300_K_cm²": {"HSE06": 7.5e-15, "DD-r²SCAN": 7.7e-14, "HISS": 4.7e-14, "r²SCAN": 3.2e-17}, "its_range_among_the_hybrids_in_decades": 1.0, "in_HSE06": {"coupling_eV_per_u½Å": 0.049, "coupling_taken_at": "Hf_Ga–Mg_Ga(+1)", "Sommerfeld_factor_at_300_K": 1.0, "coefficient_at_300_K_cm³_per_s": 4.5e-08, "cross_section_cm²": {"150 K": 6.1e-15, "450 K": 9e-15}, "its_activation_energy_near_300_K_eV": 0.01}}, "agreement_between_methods": {"the_level_lies": {"in the gap's lower half": "HSE06, DD-r²SCAN and HISS", "outside the gap": "r²SCAN"}, "the_lower_barrier_on_the_curves_is": {"the hole's": "HSE06, DD-r²SCAN and HISS"}, "the_electron's_capture_is": {"inverted": "HSE06, DD-r²SCAN, HISS and r²SCAN"}, "the_hole's_capture_is": {"not inverted": "HSE06, HISS and r²SCAN", "inverted": "DD-r²SCAN"}, "range_of_λ_among_the_hybrids_as_percent_of_its_mean": 25}, "atoms_in_HSE06": {"orbital_that_takes_the_carrier": "By Löwdin's projections at x = 0.5 and one k-point, which can make like atoms differ, it has 68% on O9 (mostly p), and 4% on the half of the atoms that is furthest from the defect.", "bonds_and_near_distances_that_change_most_Å_from_+1_to_0": ["Ga1–O9 2.090 → 1.895", "Ga1–O13 1.972 → 2.100", "O9–Mg1 2.115 → 1.991", "Ga2–O9 1.918 → 1.800", "O7–Mg1 2.102 → 2.205", "O11–Ga3 2.125 → 2.050"], "columns": "atom | place at x = 0, in Å from the defect's middle | move to x = 1, in Å | moments at x = 0 and 1, in μB | Bader charges likewise", "nearest_atoms": ["Hf1 | 0.01 1.52 -0.07 | 0.00 -0.02 0.00 | 0.00 0.00 | 2.76 2.76", "Mg1 | -0.01 -1.52 0.07 | 0.02 -0.07 -0.08 | 0.01 0.00 | 1.75 1.75", "O1 | 0.39 0.00 -1.27 | 0.01 0.00 -0.02 | 0.00 0.00 | -1.39 -1.39", "O2 | -1.93 -1.51 -0.41 | -0.02 0.02 0.02 | 0.02 0.00 | -1.38 -1.39", "O3 | 0.36 3.15 -1.24 | -0.01 -0.01 0.00 | 0.00 0.00 | -1.36 -1.36", "O4 | -2.01 1.53 -0.39 | 0.00 0.00 -0.01 | 0.00 0.00 | -1.36 -1.36", "O5 | 1.95 -1.52 0.70 | 0.01 0.02 0.03 | 0.01 0.00 | -1.40 -1.39", "O6 | -0.14 -3.12 1.40 | 0.01 0.01 0.02 | 0.00 0.00 | -1.39 -1.39", "O7 | -0.13 0.06 1.46 | 0.00 -0.01 -0.01 | 0.00 0.00 | -1.42 -1.41", "O8 | 1.99 1.55 0.66 | 0.00 0.01 0.00 | 0.00 0.00 | -1.38 -1.38", "O9 | 0.31 -3.11 -1.28 | 0.10 -0.01 0.06 | 0.82 0.00 | -0.82 -1.40", "O10 | -0.15 3.11 1.42 | 0.01 -0.01 -0.01 | 0.00 0.00 | -1.38 -1.38", "Ga1 | 0.00 -4.65 0.11 | 0.03 0.10 -0.13 | 0.01 0.00 | 2.05 2.05", "Ga2 | -0.15 -3.05 -3.14 | 0.06 -0.01 0.20 | 0.01 0.00 | 1.98 1.97", "O11 | 1.91 -4.55 0.64 | 0.02 -0.03 0.03 | 0.01 0.00 | -1.34 -1.35", "O12 | 2.75 -4.52 -2.40 | 0.06 -0.03 -0.02 | 0.02 0.00 | -1.33 -1.34", "O13 | -0.14 -6.10 1.43 | 0.00 0.01 -0.04 | 0.00 0.00 | -1.35 -1.35", "Ga3 | 1.77 -6.09 2.10 | -0.01 0.02 -0.03 | 0.00 0.00 | 2.05 2.05"]}, "curves_in_HSE06": {"columns": "x | Q in u½Å | the cell's energy in eV above its own minimum, of Hf_Ga–Mg_Ga(+1) | of Hf_Ga–Mg_Ga(0). Brackets mark a point that the curve leaves out, as one charge's electrons are changing their state there or before it, and a dash one that wasn't obtained.", "points": ["-1.81 | -4.89 | 2.602 | 6.878", "-1.33 | -3.58 | 1.398 | 4.933", "-0.87 | -2.34 | 0.599 | 3.321", "-0.43 | -1.16 | 0.147 | 2.037", "0.00 | 0.00 | 0.000 | 1.047", "0.25 | 0.67 | 0.049 | 0.607", "0.50 | 1.35 | 0.185 | 0.278", "0.75 | 2.02 | 0.370 | 0.072", "1.00 | 2.69 | (0.530) | 0.000", "1.35 | 3.64 | (0.753) | 0.154", "1.69 | 4.56 | – | 0.617", "2.02 | 5.45 | – | 1.418", "2.36 | 6.36 | – | 2.620"]}, "host_crystal": {"primitive_cell_Å": ["0.0000 3.0398 0.0000", "-1.3888 0.0000 5.6410", "6.1283 -1.5199 0.0022"], "supercell_matrix": [[-2, -2, -1], [-4, 1, 0], [1, -1, -2]], "nearest_image_Å": 12.6, "means_over_directions_in_r²SCAN": {"optical_permittivity": 3.78, "static_permittivity": 11.0, "mean_longitudinal_optical_phonon_meV": 80}, "masses_of_one_band_and_valley_in_HSE06": {"electron": {"density_of_states": 0.27, "harmonic_mean": 0.27}, "hole": {"density_of_states": 3.7, "harmonic_mean": 3.6}}}, "notes_on_the_results": {"notes_with_values_in_HSE06_unless_they_name_another_method": ["In DD-r²SCAN the carrier changes its orbital on the defect between the minima. The curves keep to one orbital, so barriers beyond that change are less sure.", "In r²SCAN the level lies outside the gap, so one of the two charges would give up its carrier to a band."]}, "run_times": ["HSE06 relaxation and search for lower electronic states in our DFT code, 3 runs (170 atoms): 24 to 29 s each on one H100.", "HSE06 in our DFT code: both charges' relaxations, the points of both curves, and the searches for lower electronic states (170 atoms): 232 s on one H100.", "HSE06 relaxation of the perfect supercell, and band edges in the primitive cell, in our DFT code (170 atoms): 19 s on one H200.", "HSE06 electron–phonon couplings with the band edges in our DFT code (170 atoms): 162 s on one H100.", "DD-r²SCAN in our DFT code: both charges' relaxations, the points of both curves, and the searches for lower electronic states (170 atoms): 316 s on one H100.", "DD-r²SCAN relaxation of the perfect supercell, and band edges in the primitive cell, in our DFT code (170 atoms): 17 s on one H200.", "HISS in our DFT code: both charges' relaxations, the points of both curves, and the searches for lower electronic states (170 atoms): 284 s on one H100.", "HISS relaxation of the perfect supercell, and band edges in the primitive cell, in our DFT code (170 atoms): 51 s on one H200.", "r²SCAN in our DFT code: both charges' relaxations, the points of both curves, and the searches for lower electronic states (170 atoms): 935 s on 32 vCPUs (Intel Xeon 6975P-C).", "r²SCAN relaxation of the perfect supercell, and band edges in the primitive cell, in our DFT code (170 atoms): 20 s on 32 vCPUs (AMD EPYC)."]}